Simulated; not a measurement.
{"formula": "Li2Fe2Cl7", "space_group": "C2/m", "property": "refractive index and optical absorption", "method": {"name": "r²SCAN+U+rVV10 by independent particles, moved to HSE06's gap, without excitons, local fields, phonons or spin–orbit coupling", "program": "dft", "known_error": "We have no test on magnets, and in our tests on 54 other crystals with direct gaps over 1.2 eV, it missed the refractive index measured below the gap by 3% on average."}, "notes": ["In a magnet one shift for all transitions is crude, and those within an ion's own shell, which colour many such crystals, are missing.", "The onsets share the error of HSE06's gap. In our tests on 44 magnetic insulators of 3d metals, HSE06 missed the measured gap, mostly an edge of absorption, by 0.7 eV on average, and was usually too wide.", "The remaining notes are on the crystal's structure and ground state.", "In our tests on five chlorides and bromides, the gap in r²SCAN with a U was up to 1.5 eV too narrow.", "r²SCAN+U+rVV10 can choose the wrong magnetic order, or give one to a crystal that really has none."], "values": {"refractive_index_at_long_wavelengths": 2.03, "electronic_permittivity": 4.39, "refractive_index_at_589_nm": 1.33, "refractive_index_at_589_nm_by_polarisation": {"perpendicular to the ab plane": 0.53, "along a": 1.71, "along b": 1.77}, "birefringence_at_long_wavelengths": 1.102, "birefringence_at_589_nm": 1.244, "abbe_number": null, "onset_of_direct_absorption_at_1_per_μm_eV": 1.08, "onset_above_band_gap_eV": 0.0, "onset_of_direct_absorption_at_10_per_μm_eV": 1.11, "direct_absorption_at_589_nm_per_μm": 0, "efficiency_of_an_ideal_solar_cell_0.5_μm_thick_by_direct_absorption_percent": 13.7}, "structure": {"cell": {"a": 6.352, "b": 11.213, "c": 9.445, "beta": 106.05}, "sites": [["Li", "4g", 0, 0.1757, 0], ["Fe", "4i", 0.0871, 0, 0.7549], ["Cl", "2c", 0, 0, 0.5], ["Cl", "4i", 0.2147, 0, 0.1655], ["Cl", "8j", 0.2526, 0.1732, 0.8336]], "relaxed_in": "r²SCAN+U+rVV10 (U = 2.5 eV on Fe)", "starting_structure": "a calculated one from the Alexandria database"}, "ground_state": {"method": "r²SCAN+U+rVV10", "program": "dft", "energy_above_hull_meV_per_atom": 139, "magnetic_order": "antiferromagnetic"}, "notes_on_the_results": {"notes": ["Every transition is moved up by 0.26 eV, which makes the least direct gap 1.08 eV, as in HSE06. That is also its band gap.", "The transition across r²SCAN+U+rVV10's least direct gap is weak: its Kane energy 2|p|²/m is 0.59 eV, as a mean over polarisations. No transition at that point up to 3.0 eV higher has a mean Kane energy of 1 eV. But absorption is strong just above that gap, so the transition across the least direct gap doesn't describe the edge.", "Some polarisation reaches 1 per μm at 1.08 eV, but from 1.48 to 2.27 eV none does, and only at 3.09 eV do they all. The first polarisation lies nearly perpendicular to the ab plane and the last nearly perpendicular to the ab plane, 1° apart. In between, the strongest absorption falls back to 0.00 per μm, at 1.56 eV.", "Up to 8 eV, the mean ε₂, smoothed by 0.1 eV, has peaks of 8.9 at 1.2 eV, 1.5 at 4.1 eV, 1.2 at 6.8 eV and 0.85 at 7.5 eV.", "The mean index rises by 0.4285 from 656 to 486 nm, for an Abbe number of 0.8, which doesn't count, since the crystal absorbs at or near those wavelengths.", "The mean indices, the absorption, its onsets and the efficiency are from n and k averaged over the three principal polarisations, whose permittivities are the eigenvalues of the complex tensor. The electronic permittivity is the mean of those eigenvalues in the static limit, and so needn't be the mean index squared.", "Sunlight (AM1.5G) offers 44.6 mA/cm² above the band gap of 1.08 eV, of which a film 500 nm thick on a mirror, with no reflection at its front, absorbs 19.5. With only the radiative loss of a perfect absorber with that gap, a film's efficiency would be 13.7%.", "At photon energies where a polarisation has a negative ε₁ and an ε₂ under 0.05, it reflects light and hardly absorbs it, so its k counts as zero in the absorption, the onsets and the efficiency. That holds for a uniform film, and for these smeared lines, which have no far tails. Lines with tails could absorb much of that light, and so could a film of very fine grains, unless all three ε₁ are negative. Counting that k would raise the efficiency from 13.7 to 25.6%. Part of the solar current comes from photon energies at which a polarisation has a negative ε₁, and a flat face would reflect over 90% of its light. Leaving those k out would lower the efficiency from 13.7 to 12.2%."]}, "run_times": {"this_property": ["HSE06 single point with band energies, 2 runs (22 atoms, 12 k-points, bands at 6 k-points, spin-polarised): 44 to 66 s each on 32 vCPUs (Intel Xeon).", "PBEsol+U single point, 2 runs (22 atoms, 6 k-points, spin-polarised): 12 to 16 s each on 4 vCPUs (Intel Xeon).", "PBEsol+U search for the lowest filling of the orbitals (22 atoms, 6 k-points, spin-polarised, light settings): 2.1 min on 4 vCPUs (Intel Xeon).", "r²SCAN+U+rVV10 single point with independent-particle optics (22 atoms, 60 k-points, 30-point k-mesh for the optics, 221 bands, k·p interpolation between the k-points, spin-polarised): 3.2 min on 16 vCPUs (Intel Xeon).", "r²SCAN+U+rVV10 single point with independent-particle optics (22 atoms, 60 k-points, 1 k-point for the optics, 55 empty bands, spin-polarised): 76 s on 16 vCPUs (Intel Xeon).", "Together these used 2.4 vCPU-hours."]}}